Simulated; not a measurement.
{"formula": "AgPuCl4", "space_group": "C2/m", "property": "relaxed structure and formation energy", "method": {"name": "r²SCAN+rVV10", "program": "dft", "known_error": "On compounds of Pa to Cm in our tests, with or without rVV10, it missed over 50 measured formation enthalpies by 0.07 to 0.08 eV per atom and 147 volumes by 2.2% on average."}, "notes": ["The values with spin–orbit coupling rest on a further run, with no atom moved and the spins started along c. All the others leave it out. With Pa to Cm we haven't tested the coupling's effect on the formation energy against measurement, and it can differ much between functionals and between programs.", "The hull is built from a list of measured and predicted phases of these elements, in the same method. Most of those were relaxed by a learned potential and then loosely by DFT, which in a few left the potential's cell as it was.", "In our tests the cohesive energies of 22 transition metals missed by 0.4 eV per atom on average, and a compound carries its elements' errors in proportion.", "In our tests the cohesive energies of Th to Cm missed by up to 1 eV per atom.", "The density takes Pu's mass number as 244.", "A label such as Cl1 counts that element's sites, in the structure's order.", "The formation energy is relative to fcc Ag, distorted δ-Pu (not its usual form, antiferromagnetic in r²SCAN+rVV10, unlike the real metal) and Cl₂ molecules.", "Our list of phases has no other structure of this formula, so none was compared.", "A partly filled 5f shell has several states in r²SCAN, and a calculation can end in one that is up to 0.1 eV per atom above the lowest, with another gap and another ranking of the magnetic orders.", "The moments on plutonium are the spins alone, without the orbital moment, which opposes the spin and is usually as large or larger. The real moments on plutonium, and their order, may be quite different, or they may vanish. With five 5f electrons plutonium's real moment is about 1 μB at most, and with six it is zero, so a larger spin here doesn't mean a larger real moment.", "Plutonium has no stable isotope, so this crystal is radioactive.", "Its gap is called direct or indirect in the zone of the magnetic cell, which is twice as large as the crystal's primitive cell and folds its bands. r²SCAN puts the filled 5f levels of plutonium too high and the empty ones too low, so the real gap may be much wider than r²SCAN's, as it was by 1.5 to 2 eV in our tests of three dioxides.", "With spin–orbit coupling a gap in r²SCAN+rVV10 is usually too narrow, so it needn't be nearer the real one than the gap without.", "r²SCAN+rVV10 can choose the wrong magnetic order, or give one to a crystal that really has none."], "structure": {"cell": {"a": 11.796, "b": 4.189, "c": 6.644, "beta": 100.2}, "sites": [["Ag", "2a", 0, 0, 0], ["Pu", "2d", 0, 0.5, 0.5], ["Cl", "4i", 0.1312, 0, 0.3988], ["Cl", "4i", 0.3773, 0, 0.1203]], "relaxed_in": "r²SCAN+rVV10", "before_relaxation": {"source": "a calculated one from the Alexandria database", "space_group": "C2/m", "cell": {"a": 13.03, "b": 4.114, "c": 7.108, "beta": 94.58}, "sites": [["Ag", "2a", 0, 0, 0], ["Pu", "2d", 0, 0.5, 0.5], ["Cl", "4i", 0.1209, 0, 0.3884], ["Cl", "4i", 0.3977, 0, 0.1552]]}}, "values": {"formation_energy_eV_per_atom": -1.815, "energy_above_hull_meV_per_atom": 86, "cohesive_energy_eV_per_atom": 3.83, "band_gap_eV": 1.1, "gap_is_direct": true, "least_direct_gap_eV": 1.1, "density_g_per_cm3": 5.08, "volume_Å3_per_atom": 26.92, "magnetic_order": "antiferromagnetic", "kind_of_order_is_decided_in_this_method": true, "net_moment_μB_per_formula_unit": 0.0, "formation_energy_with_spin_orbit_eV_per_atom": -1.794, "band_gap_with_spin_orbit_eV": 0.89, "dimensions_of_bonding": 2, "is_polar": false, "nearest_neighbours_Å": {"Pu–Cl": 2.68, "Ag–Cl": 2.74}, "neighbours": {"Ag": "6 Cl (4 at 2.74 and 2 at 2.82 Å) [AgCl₆ octahedron, angles 81 to 99°]", "Pu": "6 Cl (2 at 2.68 and 4 at 2.76 Å) [PuCl₆ octahedron, angles 81 to 99°]", "Cl1": "2 Pu at 2.76 Å and 1 Ag at 2.82 Å", "Cl2": "1 Pu at 2.68 Å and 2 Ag at 2.74 Å"}, "shortest_distances_of_other_pairs_Å": {"Ag–Pu": 3.93}, "lowest_mixture_of_other_formulas": [{"formula": "PuCl3", "space_group": "P6_3/m", "share_of_atoms": 0.667, "formation_energy_eV_per_atom": -2.514, "structure_is_from": "the Materials Project"}, {"formula": "AgCl", "space_group": "Fm-3m", "share_of_atoms": 0.333, "formation_energy_eV_per_atom": -0.673, "structure_is_from": "the Materials Project"}], "energy_above_that_mixture_meV_per_atom": 86}, "notes_on_the_results": {"notes": ["DFT reaches this structure both by itself and after a learned potential has taken the relaxation's first steps. No distortion of lower symmetry was looked for, except any that an order of spins or orbitals brings, so the crystal may be unstable against one.", "Through its 6 Cl, Ag shares edges with 2 Ag and 4 Pu. Through its 6 Cl, Pu shares edges with 4 Ag and 2 Pu.", "The strongest bonds, judged by their lengths, form layers, and the shortest contact between those is Cl–Cl at 3.57 Å."]}, "run_times": {"relaxation_and_ground_state": ["The learned potential PET-OMat, first guess at the structure, which DFT may not use (6 atoms): 6 s on 4 vCPUs (AMD EPYC).", "r²SCAN+rVV10 single point, 12 runs (spin-polarised): from 21 s (6 atoms, 72 k-points, light settings) to 94 s (12 atoms, 40 k-points, light settings) on 4 vCPUs (Intel Xeon), summing to 10 min.", "r²SCAN+rVV10 single point, 7 runs (spin-polarised): from 10 s (12 atoms, 40 k-points, light settings) to 42 s (6 atoms, 288 k-points) on 16 vCPUs (Intel Xeon), summing to 2.8 min.", "r²SCAN+rVV10 relaxation, 7 runs (spin-polarised): from 16 s (6 atoms, 72 k-points, 2 steps) to 2.2 min (12 atoms, 144 k-points, 3 steps) on 16 vCPUs (Intel Xeon), summing to 7.8 min.", "r²SCAN+rVV10 single point with band energies, 3 runs (12 atoms, spin-polarised): from 32 s (24 k-points, bands at 15 k-points) to 96 s (144 k-points, bands at 63 k-points) on 16 vCPUs (Intel Xeon), summing to 3.6 min.", "r²SCAN+rVV10+SOC single point with band energies, 2 runs (12 atoms, 24 k-points): 3.1 min (bands at 15 k-points) and 15 min (with a search for the band edges over many further k-points) on 16 vCPUs (Intel Xeon).", "Together these used 9.2 vCPU-hours."]}}